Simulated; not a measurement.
{"formula": "BaCoGe2", "space_group": "Cmcm", "property": "orbital make-up of the electronic states", "method": {"name": "r²SCAN, with Löwdin's projections of the states", "program": "our DFT code", "known_error": "In our tests on 61 crystals, our DFT code and VASP agreed within 0.05 eV on a centre and 1 point on a share nine times in ten, but another choice of orbitals often changes a share by 10 to 60% of itself, and typically moves a centre by 0.1 eV, or by 0.3 for an early metal's d and 0.7 for a metal's p."}, "notes": ["Our DFT code projects the states on free atoms' orbitals, made orthogonal by Löwdin's method, and our own script averages over energy, so counts and shares are approximate.", "A shell's centre is the mean energy of the middle 80% of its filled states, over all its element's atoms, and its marks are the means around their 10% and 90% points. Its count includes its share of the bonds, so a formally empty shell has one too.", "Energies are from the Fermi level, and states are counted down to −12 eV, or −17 for Ba 5p, Ge 4s and Ge 4p. A shell may have gaps between its marks, so its centre is a mean and needn't be a level. Weight in a distant band can pull a mark far out, and the centre too.", "Densities of states are of both spins, and are converged to about 5%, except beside narrow peaks and in dips. Those at the Fermi level are averaged over about 0.1 eV, so beside a steep edge they take in its tail.", "The rest of the states lies in shells that aren't named, such as most elements' outer s, or in no orbital, as between the atoms. Most metals' empty p shells aren't projected on, so their neighbours' counts and shares take in part of that weight.", "The empty d shell of Ba is projected on for the shares, and not for the counts.", "The d shell of Ba is wide enough to take in part of the neighbours' states, so its weight at the Fermi level can be too high.", "These states are calculated without spin–orbit coupling, which would split Ba 5p.", "The remaining notes are on the crystal's structure and ground state.", "r²SCAN puts the magnetic metals Cr, Fe and Co too low in energy beside many of their compounds, so one that has been made can seem unstable, most of all where that element is among its competing phases.", "r²SCAN can give a metal moments that are too large, or that the real one lacks, and can choose the wrong order."], "caution": "The crystal's structure or ground state is in some doubt; see the notes after the results.", "structure": {"cell": {"a": 4.747, "b": 18.044, "c": 4.193}, "sites": [["Ba", "4c", 0, 0.1068, 0.25], ["Co", "4c", 0, 0.3195, 0.25], ["Ge", "4c", 0, 0.4587, 0.25], ["Ge", "4c", 0, 0.7507, 0.25]], "relaxed_in": "r²SCAN", "starting_structure": "a guess, made by putting other elements into a known structure and scaling its cell"}, "values": {"filled_shells": {"Ba 5p": {"electrons_per_atom": 6.0, "centre_eV": -13.11, "lower_mark_eV": -13.4, "upper_mark_eV": -11.7}, "Co 3d": {"electrons_per_atom": 7.8, "centre_eV": -1.99, "lower_mark_eV": -3.4, "upper_mark_eV": -0.7}, "Ge 4s": {"electrons_per_atom": 1.6, "centre_eV": -8.22, "lower_mark_eV": -10.3, "upper_mark_eV": -4.3}, "Ge 4p": {"electrons_per_atom": 3.2, "centre_eV": -2.39, "lower_mark_eV": -6.9, "upper_mark_eV": -0.6}}, "states_at_the_fermi_level_per_eV_per_atom": 0.4, "mean_states_per_eV_per_atom_in_ranges_from_the_fermi_level": {"−1.5 to 0 eV": 0.92, "−0.3 to 0 eV": 0.54, "0 to 0.3 eV": 0.36, "0 to 1.5 eV": 0.48}, "shares_at_the_fermi_level_percent": {"Ge 4p": 39, "Co 3d": 36, "Ba 5d": 18, "Ge 4s": 2, "the rest": 5}, "states_at_the_fermi_level_per_eV_per_atom_of_its_element": {"Ba 5d": 0.28, "Co 3d": 0.57, "Ge 4s": 0.019, "Ge 4p": 0.31}}, "ground_state": {"method": "r²SCAN", "program": "our DFT code", "energy_above_hull_meV_per_atom": 160, "magnetic_order": "antiferromagnetic"}, "notes_on_the_results": {"notes": ["Within 1.5 eV of the Fermi level the density of states, per eV and atom and averaged over about 0.1 eV, is highest (1.25) at −1.25 eV. Within 1.5 eV of the Fermi level it is lowest (0.36) at +0.10 eV.", "The remaining notes are on the crystal's structure and ground state.", "In its magnetic order, a distortion strains the crystal by up to 0.7% and shifts atoms by up to 0.05 Å, which is averaged out in the structure that is given."]}, "run_times": {"this_property": ["Our DFT code, r²SCAN single point with density of states, 2 runs (16 atoms, 144 k-points, 896-point k-mesh for the density of states, spin-polarised): 2.1 to 2.2 min each on 16 vCPUs (AMD EPYC).", "Of these, the runs added for the analysis of the shells (methods run: r²SCAN) used 35 vCPU-minutes.", "Of these, the runs added for the analysis of the Fermi level (methods run: r²SCAN) used 33 vCPU-minutes.", "A calculation may also rest on runs that weren't added for it."]}}